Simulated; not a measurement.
{"formula": "CoP2O6", "space_group": "C2/c", "property": "surface energy and band edges", "of": {"face": "(1 1 0)", "terminations": ["Co, with Co at 0.34 Å and O at 0.90 Å beneath it as cut", "Co, with O at 0.90 Å beneath it as cut"]}, "method": {"name": "r²SCAN+U (U = 2.3 eV on Co) on a slab", "program": "dft"}, "notes": ["The cut isn't flat, but goes round some atoms.", "The cut breaks 13.6 Co–O (2.03 to 2.16 Å) bonds per nm², for the two new faces together.", "The slab's two sides differ, so its energy and stress are their means, and any pair of numbers is in the order of the terminations.", "With a U, the d or f electrons at a face may have several states, and no other was sought.", "The slab is bare and stoichiometric. A learned potential (PET-OMat) chose its cut.", "The remaining notes are on the crystal's structure and ground state.", "In our tests on oxides, the gap in r²SCAN with a U missed measured ones by 0.5 eV on average, and was about as often too wide as too narrow.", "r²SCAN+U can choose the wrong magnetic order, or give one to a crystal that really has none."], "caution": "Some of these results are doubtful; see the notes after them.", "values": {"mean_surface_energy_J_per_m2": null, "ionisation_energy_eV": null, "electron_affinity_eV": null}, "structure": {"cell": {"a": 11.808, "b": 8.31, "c": 9.961, "beta": 118.6}, "sites": [["Co", "4c", 0.25, 0.25, 0], ["Co", "4e", 0, 0.5527, 0.25], ["P", "8f", 0.009, 0.2372, 0.4764], ["P", "8f", 0.1964, 0.0077, 0.6957], ["O", "8f", 0.0348, 0.3795, 0.408], ["O", "8f", 0.0477, 0.2574, 0.917], ["O", "8f", 0.0793, 0.113, 0.1558], ["O", "8f", 0.1406, 0.1387, 0.5622], ["O", "8f", 0.201, 0.4197, 0.8239], ["O", "8f", 0.2329, 0.0791, 0.846]], "relaxed_in": "r²SCAN+U (U = 2.3 eV on Co)", "starting_structure": "a measured one from the Crystallography Open Database", "slab": {"atoms": 108, "thickness_A": 19.5, "surface_cell": {"a": 7.22, "b": 9.75, "gamma": 70.1}}}, "ground_state": {"method": "r²SCAN+U", "program": "dft", "energy_above_hull_meV_per_atom": 0, "magnetic_order": "ferrimagnetic", "kind_of_order_is_decided_in_this_method": false}, "notes_on_the_results": {"notes": ["Those differ slightly, which adds to the error of any difference between the runs, and can by itself fail a check.", "As cut, the slab has an electric field inside, from a polar cut or from charge that passes between its sides, and it wasn't relaxed. Another termination of this face needn't have one. Such a field tilts a slab's levels, and makes its energy depend on its thickness. So its figures are unreliable, and none is given as a value.", "The remaining notes are on the crystal's structure and ground state.", "The magnetic order is undecided, since the lowest states are too close to rank with confidence."], "on_the_method": {"known_error": "None applies, since it gives no value."}}, "run_times": {"this_property": ["The learned potential PET-OMat, first guess at the structure, which DFT may not use (36 atoms): 12 s on 4 vCPUs (AMD EPYC).", "The learned potential PET-OMat, screening and relaxations of candidate slabs, 5 runs: from 1.8 min (at most 96 atoms, 1 face) to 13 min (at most 200 atoms, 10 faces) on 16 vCPUs, summing to 30 min.", "r²SCAN+U single point, 15 runs (spin-polarised): from 20 s (36 atoms, 3×3×3 k-mesh) to 6.8 min (108 atoms, 9 k-points, cell with vacuum) on 16 vCPUs, summing to 31 min.", "r²SCAN+U single point (108 atoms, 48 k-points, spin-polarised, cell with vacuum): 28 min on 32 vCPUs (AMD EPYC).", "r²SCAN+U relaxation in a fixed cell, with its SCF unconverged (72 atoms, 6 k-points, spin-polarised, cell with vacuum): 17 min on 16 vCPUs (AMD EPYC).", "r²SCAN+U relaxation in a fixed cell (72 atoms, 6 k-points, spin-polarised, cell with vacuum, 9 steps): 46 min on 32 vCPUs (AMD EPYC).", "r²SCAN+U relaxation in a fixed cell, 7 runs (spin-polarised): from 60 s (36 atoms, 3×3×3 k-mesh, 7 steps) to 6.7 min (108 atoms, 4 k-points, cell with vacuum, 8 steps) on 16 vCPUs (AMD EPYC), summing to 24 min.", "r²SCAN+U single point with band energies, 4 runs (spin-polarised): from 16 s (36 atoms, 16 k-points, bands at 1 k-point) to 8.9 min (108 atoms, 9 k-points, bands at 20 k-points, cell with vacuum) on 16 vCPUs, summing to 14 min.", "HSE06 single point with band energies (36 atoms, 16 k-points, bands at 2 k-points, spin-polarised): 2.0 min on 16 vCPUs (AMD EPYC).", "HSE06 single point (72 atoms, 4 k-points, spin-polarised, cell with vacuum): 2.9 h on 16 vCPUs (AMD EPYC).", "HSE06 single point, unfinished (72 atoms, 4 k-points, spin-polarised, cell with vacuum): 20 h on 16 vCPUs (AMD EPYC).", "Together these used 437 vCPU-hours.", "These runs were for 4 cuts of its faces together."]}}